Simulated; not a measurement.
{"formula": "BiZrTaO6", "space_group": "P-31c", "property": "electric field gradients and quadrupole couplings", "method": {"name": "r²SCAN", "program": "dft", "known_error": "In our tests on 74 crystals, 83 quadrupole couplings of various elements lay typically 10% from the measured ones, and within 25% four times in five, though small ones can be far off."}, "notes": ["The gradients are for atoms at rest. Vzz is the tensor's principal value of largest size. A coupling is the size of eQVzz/h, for the isotope's tabulated quadrupole moment Q (Stone, IAEA, INDC(NDS)-0833, 2021, and for Bi arXiv:2503.19488). The gradients are calculated with harder PAW data than usual, which can change the gradients at elements other than Bi by about a tenth.", "Spin–orbit coupling is left out, which can move the gradients at and beside Bi and Ta. In our tests it moved some heavy elements' by next to nothing, and Bi's in Bi₂Se₃ by over half.", "The remaining notes are on the crystal's structure and ground state.", "With spin–orbit coupling a gap in r²SCAN is usually too narrow, so it needn't be nearer the real one than the gap without."], "values": {"sites": {"Bi": {"Vzz_1e21_V_per_m2": -3.85, "asymmetry": 0.0, "Vzz_axis": "along c", "isotope": "209Bi", "quadrupole_coupling_size_MHz": 39.3, "highest_NQR_line_MHz": 6.55}, "Zr": {"Vzz_1e21_V_per_m2": 6.04, "asymmetry": 0.0, "isotope": "91Zr", "quadrupole_coupling_size_MHz": 25.7, "highest_NQR_line_MHz": 7.71}, "Ta": {"Vzz_1e21_V_per_m2": 8.4, "asymmetry": 0.0, "isotope": "181Ta", "quadrupole_coupling_size_MHz": 644, "highest_NQR_line_MHz": 138}, "O": {"Vzz_1e21_V_per_m2": 3.53, "asymmetry": 0.17, "isotope": "17O", "quadrupole_coupling_size_MHz": 2.18, "highest_NQR_line_MHz": 0.651}}}, "structure": {"cell": {"a": 5.421, "c": 9.769}, "sites": [["Bi", "2b", 0, 0, 0], ["Zr", "2c", "1/3", "2/3", 0.25], ["Ta", "2d", "2/3", "1/3", 0.25], ["O", "12i", 0.0146, 0.3706, 0.639]], "relaxed_in": "r²SCAN", "starting_structure": "a calculated one from the Alexandria database"}, "ground_state": {"method": "r²SCAN", "program": "dft", "energy_above_hull_meV_per_atom": 77, "magnetic_order": "none"}, "notes_on_the_results": {"notes": ["By Löwdin's projections, Bi's p orbital along the axis of Vzz holds 0.48 electrons, and the two across it 0.47 each on average. These counts move charge from anions to cations, so they compare only between sites with like neighbours, and to about 0.03 electron. In our tests an imbalance of under 0.2 electron followed the gradient poorly.", "The remaining notes are on the crystal's structure and ground state.", "Without spin–orbit coupling, a wide gap in r²SCAN of an oxide of Bi is typically within about 10% of the measured edge of absorption."]}, "run_times": {"this_property": ["r²SCAN single point with electric field gradients (18 atoms, 196 k-points, 800 eV cutoff): 41 s on 4 vCPUs (AMD EPYC).", "r²SCAN single point (18 atoms, 196 k-points): 22 s on 4 vCPUs (AMD EPYC).", "Together these used 4.2 vCPU-minutes."]}}